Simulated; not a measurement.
{"formula": "InN", "space_group": "P6_3mc", "property": "the optical frequencies, with the atoms that move in each", "method": {"name": "lattice dynamics at Γ, starting from the crystal as relaxed in rev-vdW-DF2", "program": "VASP 6.6.1", "run_in": "rev-vdW-DF2", "as_run": ["VASP calculated the vibrations at Γ from displacements in rev-vdW-DF2, for the relaxed crystal."], "in_general": "The harmonic frequencies at the zone centre of the primitive cell are calculated in the ground state's own method and magnetic order, for a metal or an insulator. They leave out the longitudinal shift, anharmonicity and the rest of the zone, so they can't show that a crystal is stable. Against 15 or more crystals' measurements, r²SCAN's and HSE06's highest frequency was typically 2 or 3% off, more if soft. Our DFT code gives the force constants, or VASP the forces on displaced atoms, from which our own scripts take them. The scripts impose the crystal's symmetry and the acoustic sum rule, and find the modes."}, "notes": ["VASP calculated the vibrations at Γ from displacements in rev-vdW-DF2, for the relaxed crystal."], "structure": {"cell": {"a": 3.559, "c": 5.76}, "sites": [["In", "2b", "1/3", "2/3", 0], ["N", "2b", "1/3", "2/3", 0.3784]], "relaxed_in": "rev-vdW-DF2", "starting_structure": "a measured one from the Crystallography Open Database"}, "values": {"lowest_optical_vibration_at_Γ_in_cm⁻¹": 82, "highest_vibration_at_Γ_without_the_longitudinal_shift_in_cm⁻¹": 550}, "notes_on_the_results": {"notes": ["Optical vibrations at Γ in cm⁻¹, each with the element that has the largest share of its kinetic energy: 82 (×2, 92% In), 217 (99% In), 431 (89% N), 454 (×2, 89% N), 467 (×2, 92% N), 550 (99% N).", "Each element's frequency in cm⁻¹, if one of its atoms moved in every primitive cell, all in step, with the other atoms held, as a root mean square over sites and directions: In 164 and N 454. That leaves out the forces between an atom and its own copies, the nearest 3.6 Å away, so an atom that moved alone could be far faster. The root mean square of all the frequencies at Γ, with the three acoustic ones as zero, is 341 cm⁻¹."]}, "run_times": {"this_calculation": ["VASP, rev-vdW-DF2 forces in one displaced cell for Γ phonons, 4 runs (4 atoms, 3,888 k-points): 4.8 to 6.5 min each on 16 vCPUs, summing to 22 min."]}}